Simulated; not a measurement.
{"property": "core-level binding energies and their shifts (XPS)", "surface": "amorphous Al₂O₃ with 7.2 OH per nm²", "species": "SiH3(NEt2) ((diethylamino)silane), adsorbed whole. Its N is bonded to 1 Al of the surface.", "structure_from": "r²SCAN+rVV10 in our DFT code relaxed it, after a search with a learned potential. It's the lowest structure found in which the adsorbate stays whole, and its reactions, which may lead lower, weren't searched for. In that functional it lies at -1.21 eV from the clean slab and the free adsorbate.", "series": ["Core levels after adsorption of the monoaminosilanes on amorphous Al₂O₃ with 7.2 OH per nm², changing the amino group", "Core levels after adsorption of SiH3(NEt2) on hydroxylated amorphous oxides, changing the oxide"], "slab": "The slab was cut from a glass that the learned potential PET-MAD-S 1.6 quenched from the melt, and that r²SCAN+rVV10 relaxed to zero stress. Its lower part is held, and carries three split water molecules. That potential placed the water, and annealed the slab, and r²SCAN+rVV10 then chose among several forms. Here its cell has 36 Al, 61 O, 27 H, Si, 4 C and N in all, on 1.11 nm², which makes 0.90 of the added species per nm². This is one patch of 1.1 nm² of one glass, whose sites differ from each other and from other patches'. The clean face is metastable, as a rearranged form of a slab of 111 atoms lies about 1.0 eV lower in r²SCAN+rVV10.", "definition": "A binding energy is the energy that takes one electron out of that atom's core shell, with the other electrons relaxed and the nuclei held, as in the main line of an X-ray photoelectron spectrum (XPS). It counts from the clean face's vacuum level, with the substrate's own lines held where they are on the clean face, as spectra are aligned in practice. A measured spectrum counts from the sample's Fermi level, and so lies several eV lower, so it's the distances between the lines here, the substrate's included, that compare with one. A shift is this line less the other, so that a positive one is a higher binding energy. Its initial-state part is the change in the depth of the shell's Kohn–Sham level without a hole, and its final-state part is the rest, which is negative where the hole is better screened. Satellites, multiplets and vibrations are left out.", "method": "Plane-wave PAW DFT in VASP 6.6.1, in r²SCAN, HSE06 and PBEsol, all on that one structure, with a cutoff of 450 eV, real-space projectors, Gaussian smearing of 0.05 eV, the Γ point, and the Coulomb kernel cut off across the vacuum. The PAW files are Al_GW, O, H, Si_GW, C and N_GW. Each energy is the difference of two self-consistent total energies, with and without the hole (ΔSCF). The hole is spherical and has no spin, and the rest of the core is frozen. The runs have no spin. The electron leaves the slab. Our own classical correction turns the thin slab, with a hole in every cell, into a thick solid with one hole. It treats the hole as a charge in a layered dielectric (after Komsa and Pasquarello, Phys. Rev. Lett. 110, 095505, 2013), whose permittivity is the slab's own answer to a field in r²SCAN. With a hole the bands' fillings are held, with few or no empty bands, so VASP's warnings of too few bands and of their order are expected. The energy is minimised until a step gains under 3 meV, or for at most 16 steps (twice, if those still gain over 30), in PBEsol from the ground state's orbitals, and then in each other functional from the last one's. That aims at the state which grows out of the ground state, though where the hole pulls an empty level down, electrons can drift into it. Charges are Bader's, from critic2, and count the hole's own. They're only a rough guide to a shift, since a hole makes its atom's basin swell, and the border between two atoms of one element moves easily. So a species' gain of Bader electrons overstates what the hole draws from the slab, most of all where its atom is bonded to the surface. A bond here is a distance within about 0.4 Å of the sum of two covalent radii.", "scale": "The calculation gives only differences, so each functional is made to match one measured line of each element, which no shift depends on: Si 2p3/2 at 107.1 eV in SiH4 gas (our estimate from the 107.3 eV that Ozaki et al., 2016 give for Si 2p, which we take for the doublet's centre); N 1s at 405.52 eV in NH3 gas (as given by Jana and Herbert, 2023); C 1s at 290.84 eV in CH4 gas (as given by Wang and Chong, 2025); Al 2p3/2 at 72.7 eV from the Fermi level in aluminium (as given by Preobrajenski et al., 2021), with HSE06 made to match r²SCAN on AlCl3 gas instead; O 1s at 539.9 eV in H2O gas (as given by Ozaki et al., 2016). ", "known_errors": "Our lab check was on OH, water and small molecules on oxides, half of them on TiO₂. r²SCAN missed 14 measured shifts between two lines of one element in one sample by 0.30 eV on average, or 11% of their mean size (HSE06 by 0.31 eV and PBEsol by 0.29 eV), and by 1.1 at most, and had the right sign in 14 of the 14 of 0.2 eV or more. It missed 4 distances between lines of unlike elements by 0.34 eV on average, or 0.16% (HSE06 by 0.26 eV and PBEsol by 0.53 eV), and by 0.5 at most. That met our own marks. It had no case like this one, with such a species on this sort of substrate, so these values' errors may be larger. The scale of Al is set in a metallic crystal, and carries over to other materials less well. On such scales r²SCAN's binding energies of gases were off from measurements by -0.1 to +0.1 eV for Sn, -1.2 to -0.3 eV for Ti, -1.1 to -0.3 eV for Cr, +0.3 to +0.4 eV for Fe and +0.2 to +0.9 eV for Co (at most 0.3%), and no other element was tested. A distance between such a line and another element's has that error too, and shifts between like compounds should be surer. On the molecules by which we chose the PAW files, r²SCAN's shifts differed on average from those of all-electron PySCF, whose whole core relaxes, by 0.18 eV for Si (7%; 6 molecules; 0.11 eV in the final-state part alone), 0.04 eV for N (1%; 8 molecules; 0.02 eV in the final-state part alone), 0.05 eV for C (1%; 10 molecules; 0.03 eV in the final-state part alone), 0.15 eV for Al (6%; 6 molecules; 0.09 eV in the final-state part alone) and 0.03 eV for O (2%; 8 molecules; 0.05 eV in the final-state part alone). In tests on a few insulators and semiconductors, a line moved by 0.03 eV on average and 0.16 at most with the holes twice as far apart, at the same coverage (21 holes, in PBEsol); by 0.03 eV on average and 0.10 at most with a thicker slab (9 holes, in PBEsol); by 0.01 eV on average and 0.08 at most with a finer k-mesh (15 holes, in PBEsol); by 0.03 eV on average and 0.13 at most with a cutoff of 600 eV and exact projectors (9 holes, in r²SCAN). Between our thin slabs of one compound, the distance of the substrate's own lines from each other varies by up to about 0.4 eV (0.7 in SrTiO₃). No shift of a surface species from a free molecule was checked against measurements, and such a one also has the error of the face's vacuum level. The lines are for this coverage, and include the field of the species in the other cells. In three PBEsol tests outside metals, a quarter of the coverage moved a line by 0.14 to 0.37 eV, or 14 to 27% of the species' change to the vacuum level. A line also depends on its structure: bonds 0.02 Å shorter moved one molecule's Hf 4f by 0.22 eV.", "substrate": {"about": "Its own lines are of a hole on one atom near the clean slab's middle, which is only 5 Å under its outermost atoms, moved by their initial-state shifts to the mean of that element's atoms there.", "binding_energy_eV": {"Al 2p3/2": {"r²SCAN": 79.2, "HSE06": 79.16, "PBEsol": 78.93}, "O 1s": {"r²SCAN": 536.03, "HSE06": 535.99, "PBEsol": 536.04}}, "standard_deviation_of_those_atoms'_levels_in_r²SCAN_eV": {"Al": 0.38, "O": 0.44}, "electronic_permittivity_in_the_slab's_middle_in_r²SCAN": 2.8, "change_of_the_vacuum_level_from_the_clean_face's_in_r²SCAN_eV": -0.63}, "lines": [{"line": "Si 2p3/2", "atom": "Si1", "which_is": "Si in SiH3(NEt2), bonded to 3 H and N", "atoms_like_it_with_itself": 1, "bond_lengths_ang": {"H": [1.47, 1.47, 1.49], "N": [1.8]}, "height_over_the_clean_face's_outermost_heavy_atom_ang": 0.3, "binding_energy_eV": {"r²SCAN": 106.76, "HSE06": 106.83, "PBEsol": 106.65}, "shifts": [{"from": "free SiH3(NEt2)'s Si bonded to 3 H and N", "eV": {"r²SCAN": 0.22, "HSE06": 0.26, "PBEsol": 0.13}, "initial-state_part_in_r²SCAN_eV": 1.22, "final-state_part_in_r²SCAN_eV": -1.0}], "in_r²SCAN": {"bader_charge_without_and_with_the_hole_e": [2.73, 2.0], "species'_gain_of_bader_electrons_with_the_hole": 0.13, "correction_for_the_hole's_images_already_included_eV": 3.03}}, {"line": "N 1s", "atom": "N2", "which_is": "N in SiH3(NEt2), bonded to 2 C and Si, and to Al of the surface", "atoms_like_it_with_itself": 1, "bond_lengths_ang": {"C": [1.51, 1.51], "Si": [1.8], "surface Al": [2.12]}, "height_over_the_clean_face's_outermost_heavy_atom_ang": 0.2, "binding_energy_eV": {"r²SCAN": 404.8, "HSE06": 404.9, "PBEsol": 404.89}, "shifts": [{"from": "free SiH3(NEt2)'s N bonded to 2 C and Si", "eV": {"r²SCAN": 0.84, "HSE06": 0.92, "PBEsol": 0.76}, "initial-state_part_in_r²SCAN_eV": 1.92, "final-state_part_in_r²SCAN_eV": -1.08}], "in_r²SCAN": {"bader_charge_without_and_with_the_hole_e": [-1.54, -1.35], "species'_gain_of_bader_electrons_with_the_hole": 0.12, "correction_for_the_hole's_images_already_included_eV": 3.06}}, {"line": "C 1s", "atom": "C3", "which_is": "C in SiH3(NEt2), bonded to 2 H, N and C", "atoms_like_it_with_itself": 2, "bond_lengths_ang": {"H": [1.09, 1.09], "N": [1.51], "C": [1.52]}, "height_over_the_clean_face's_outermost_heavy_atom_ang": 0.7, "binding_energy_eV": {"r²SCAN": 291.15, "HSE06": 291.23, "PBEsol": 291.1}, "shifts": [{"from": "free SiH3(NEt2)'s C bonded to 2 H, N and C", "eV": {"r²SCAN": -0.24, "HSE06": -0.19, "PBEsol": -0.32}, "initial-state_part_in_r²SCAN_eV": 0.75, "final-state_part_in_r²SCAN_eV": -0.99}], "in_r²SCAN": {"bader_charge_without_and_with_the_hole_e": [0.33, -0.81], "species'_gain_of_bader_electrons_with_the_hole": 0.1, "range_of_the_like_atoms'_initial-state_shifts_from_this_one_eV": [0.0, 0.1], "correction_for_the_hole's_images_already_included_eV": 3.1}}, {"line": "C 1s", "atom": "C4", "which_is": "C in SiH3(NEt2), bonded to 3 H and C", "atoms_like_it_with_itself": 2, "bond_lengths_ang": {"H": [1.09, 1.09, 1.09], "C": [1.52]}, "height_over_the_clean_face's_outermost_heavy_atom_ang": 1.3, "binding_energy_eV": {"r²SCAN": 290.2, "HSE06": 290.23, "PBEsol": 290.13}, "shifts": [{"from": "free SiH3(NEt2)'s C bonded to 3 H and C", "eV": {"r²SCAN": -0.29, "HSE06": -0.27, "PBEsol": -0.38}, "initial-state_part_in_r²SCAN_eV": 0.5, "final-state_part_in_r²SCAN_eV": -0.79}], "in_r²SCAN": {"bader_charge_without_and_with_the_hole_e": [-0.04, -1.09], "species'_gain_of_bader_electrons_with_the_hole": 0.08, "range_of_the_like_atoms'_initial-state_shifts_from_this_one_eV": [0.0, 0.33], "correction_for_the_hole's_images_already_included_eV": 3.16}}, {"line": "Al 2p3/2", "atom": "Al5", "which_is": "surface Al bonded to 5 O, and to N of the species", "atoms_like_it_with_itself": 1, "bond_lengths_ang": {"O": [1.83, 1.86, 1.9, 1.97, 2.26], "species N": [2.12]}, "height_over_the_clean_face's_outermost_heavy_atom_ang": -1.8, "binding_energy_eV": {"r²SCAN": 79.88, "HSE06": 79.86, "PBEsol": 79.57}, "shifts": [{"from": "the substrate's own line", "eV": {"r²SCAN": 0.68, "HSE06": 0.7, "PBEsol": 0.64}, "initial-state_part_in_r²SCAN_eV": 0.71, "final-state_part_in_r²SCAN_eV": -0.03}], "in_r²SCAN": {"bader_charge_without_and_with_the_hole_e": [2.51, 2.89], "correction_for_the_hole's_images_already_included_eV": 2.82}}], "agreement_of_the_functionals": {"shifts_whose_sign_they_agree_on": 5, "shifts_whose_sign_they_disagree_on": 0, "their_mean_span": "0.12 eV, or 26% of the shifts' mean size"}, "clean_face's_top_atoms'_binding_energies_in_r²SCAN_eV": ["Al bonded to 5 O, 1.4 Å deep: 79.40", "Al bonded to 5 O, 3.2 Å deep: 79.84", "Al bonded to 6 O, 2.8 Å deep: 79.67", "Al bonded to 4 O, 3.0 Å deep: 79.31"], "structure": {"about": "In Å, with z along the outward normal. The atoms with lines are numbered, and the rest of the species and the slab's nearest atoms follow.", "cell_ang": [[10.363, 0.0, 0.0], [-0.074, 10.699, 0.0], [0.0, 0.0, 25.0]], "atoms": ["Si1 0.00 0.00 0.00", "N2 1.49 1.01 -0.08", "C3 1.17 2.41 0.38", "C4 3.82 1.01 1.02", "Al5 2.19 1.13 -2.08", "H -0.30 -0.21 1.44", "H 0.24 -1.34 -0.56", "H -1.13 0.72 -0.61", "C 2.48 0.33 0.84", "C 0.69 2.57 1.82", "H 4.38 0.44 1.77", "H 3.72 2.03 1.39", "H 4.39 1.02 0.10", "H 2.65 -0.67 0.45", "H 2.00 0.21 1.82", "H 0.41 2.81 -0.30", "H 2.05 3.03 0.23", "H 1.43 2.24 2.54", "H 0.51 3.63 1.99", "H -0.24 2.05 2.02", "O 3.25 -0.35 -2.15", "H 1.49 -2.68 -0.77", "O 3.54 2.32 -1.65", "O 0.63 0.20 -2.65", "O 1.09 2.65 -2.69", "H 3.32 3.20 -1.26", "O 3.22 1.46 -4.06", "O 3.16 4.94 -0.77", "O -1.89 2.06 -2.72", "O 4.75 -2.05 -0.27", "O 2.27 -2.97 -1.23", "H 5.50 -1.46 -0.17", "Al -0.24 1.64 -3.26", "Al 3.82 -2.00 -1.73", "H 3.72 5.26 -0.06", "O -0.28 -2.58 -3.08", "Al 4.17 -0.13 -3.76", "H -2.44 3.31 -0.32", "Al 4.56 2.51 -3.17", "O -2.33 4.07 -0.89", "O 7.61 -0.76 -2.77", "Al 0.67 -1.15 -3.81", "Al 1.69 3.96 -3.69", "O 5.51 0.98 -3.05"]}, "run_times": ["the ground state of a slab in VASP, in PBEsol and then r²SCAN and then HSE06, with its answer to a field (130 atoms): 744 s on 16 vCPUs (Intel Xeon).", "a core hole of a slab in VASP, in PBEsol and then r²SCAN and then HSE06, 5 runs (130 atoms): 441 to 711 s each on 16 vCPUs (AMD EPYC, Intel Xeon)."]}